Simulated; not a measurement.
{"formula": "TmPO4", "space_group": "I4_1/amd", "property": "a first look at the mean thermal expansion and, from orthorhombic up, each axis's", "method": {"name": "quasi-harmonic phonons in a learned potential, starting from the crystal as relaxed in r²SCAN", "program": "the learned potential PET-OMat", "settings": {"potential": "PET-OMat"}, "run_in": "PET-OMat", "by_quantity": ["bulk modulus: PET-OMat, Reuss's bound at 300 K, on a structure that the potential relaxed and DFT didn't", "Grüneisen parameter: PET-OMat, quasi-harmonic to first order, on a structure that the potential relaxed and DFT didn't, at 300 K", "heat capacity: PET-OMat, quasi-harmonic to first order, at constant pressure, on a structure that the potential relaxed and DFT didn't, at 300 K", "linear thermal expansion: PET-OMat, quasi-harmonic to first order, on a structure that the potential relaxed and DFT didn't, at 300 K; a mean over directions", "mean linear thermal expansion: PET-OMat, quasi-harmonic to first order, on a structure that the potential relaxed and DFT didn't; a mean over directions"], "in_general": "The potential, not DFT, relaxes the crystal, whose phonons are calculated with it pulled and pushed. Grüneisen's relation gives the expansion, at the volume of 0 K. A potential's phonons can change erratically with strain. Which axis expands most is often wrong. The potential gives the forces and stresses. Our own scripts relax the crystal and take its compliance and force constants by finite differences, phonopy interpolates those, and the scripts sum over the modes.", "caveats": ["This first-order formula was chosen here over the full quasi-harmonic one because it matched measured expansions better, and this crystal may have been among those compared.", "Our PAW files hold the 4f electrons of Tm in the core, as those of a trivalent ion, so its 4f moments and levels are left out unless a method treats that shell by name."]}, "caution": "Some of these results are doubtful; see the notes after them.", "values": {"mean_linear_thermal_expansion_at_300_K_by_a_learned_potential_in_10⁻⁶/K": 4.7, "mean_linear_thermal_expansion_from_300_to_1000_K_by_a_learned_potential_in_10⁻⁶/K": 5.8, "mean_Grüneisen_parameter_at_300_K_by_a_learned_potential": 0.81, "thermal_pressure_coefficient_at_300_K_by_a_learned_potential_in_MPa/K": 1.92, "Reuss_bulk_modulus_at_300_K_by_a_learned_potential_in_GPa": "134.0 (and 139.3 at 0 K without vibrations)", "heat_capacity_at_constant_pressure_at_300_K_by_a_learned_potential_in_J/(K·mol_of_atoms)": 17.0, "thermal_expansion_along_a_at_300_K_by_a_learned_potential_in_10⁻⁶/K": 3.1, "thermal_expansion_along_b_at_300_K_by_a_learned_potential_in_10⁻⁶/K": 3.1, "thermal_expansion_along_c_at_300_K_by_a_learned_potential_in_10⁻⁶/K": 8.0}, "structure": {"origin_choice": 2, "cell": {"a": 6.803, "c": 5.947}, "sites": [["Tm", "4a", 0, 0.75, 0.125], ["P", "4b", 0, 0.25, 0.375], ["O", "16h", 0, 0.0735, 0.2129]], "relaxed_in": "r²SCAN", "starting_structure": "a measured one from the Crystallography Open Database"}, "notes_on_the_results": {"notes": ["Thermal expansion, quasi-harmonic to first order, in the learned potential PET-OMat, which learned PBE. The potential itself relaxed the crystal, to 11.83 Å³ per atom, and every value here is for that structure, which DFT didn't relax. The phonons are on a dense mesh, with the crystal pulled and pushed a little. The axes are those of its cell in I4_1/amd, with a = 6.88 and c = 6.00 Å. The values along them are very unsure: the length of our pulls alone can part two equivalent directions by 10 × 10⁻⁶/K, as it did when hcp Zr was treated as orthorhombic. It leaves out electrons, spins, defects, melting and other changes of phase, and any anharmonicity beyond the modes' shift with strain.", "At 300 K the mean linear coefficient is 4.7 × 10⁻⁶/K: 3.1 across c and 8.0 along c. The mean coefficient is 2.3 at 100 K, 3.9 at 200 K, 5.3 at 400 K, 5.6 at 500 K, 6.1 at 700 K, 6.3 at 1000 K and 6.4 at 1300 K, and averages 5.8 from 300 to 1000 K. The modes and the stiffness are kept as at 0 K, so a real crystal's coefficient usually rises further when hot.", "At 300 K the coefficient is the mean Grüneisen parameter, 0.81, times the heat capacity, 2.37 J/(K cm³), over three times the bulk modulus, 135.5 GPa by Reuss's bound, all at the volume that zero-point motion gives at 0 K. The first two multiply to the thermal pressure coefficient, by which the pressure rises at fixed volume: 1.92 MPa/K.", "The lowest third of the modes, at 153 cm⁻¹ on average and with 47% of their kinetic energy on Tm, have a Grüneisen parameter of 0.85, and add 2.3 × 10⁻⁶/K to the mean coefficient. For the middle third (370 cm⁻¹, 85% on O) those are 0.87 and 1.9, and for the highest (848 cm⁻¹, 71% on O) 0.57 and 0.5.", "If the cell were held, the thermal pressure would grow by 1.66 across c and 3.45 along c, in MPa/K. The compliances that turn that into strain, at the volume of 0 K, are S₁₁ + S₁₂ = 4.31, S₁₃ = −1.16 and S₃₃ = 3.43 per TPa.", "Zero-point motion changes the static crystal's volume by +0.60%, and warming to 300 K by a further +0.26%. That takes the bulk modulus from the static crystal's 139.3 GPa to 134.0. The heat capacity at 300 K is 17.0 J/(K·mol of atoms) at constant volume, and 17.0 at constant pressure."], "on_the_method": {"caveats": ["The phonons are on a dense mesh, with the crystal pulled and pushed a little. The axes are those of its cell in I4_1/amd, with a = 6.88 and c = 6.00 Å. The values along them are very unsure: the length of our pulls alone can part two equivalent directions by 10 × 10⁻⁶/K, as it did when hcp Zr was treated as orthorhombic. It leaves out electrons, spins, defects, melting and other changes of phase, and any anharmonicity beyond the modes' shift with strain."]}}, "run_times": {"this_calculation": ["The learned potential PET-OMat, relaxation (12 atoms): 11 s on 4 vCPUs (Intel Xeon).", "The learned potential PET-OMat, relaxation, and quasi-harmonic phonons in supercells (12-atom unit cell): 89 s on 4 vCPUs (Intel Xeon).", "Together these used 6.7 vCPU-minutes."]}}